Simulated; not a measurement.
{"formula": "SrSeO4", "space_group": "P2_1/c", "property": "point defect", "of": {"defect": "Li on Sr's site"}, "method": {"name": "r²SCAN supercell at one k-point, searched from several starting structures in PBEsol, corrected for its size, and set against HSE06's band edges", "program": "VASP 6.6.1, with our DFT code for the band edges and the permittivity, and pydefect 0.10.1 for the correction", "known_error": "Twenty-four acceptors' levels were 0.26 eV from measured ones on average, and mostly too deep, and localised holes were up to 0.8 eV too deep; formation energies were 0.5 eV off for Schottky and Frenkel pairs, nearly all in halides, and a like calculation of neutral oxygen vacancies was 0.8 eV off."}, "notes": ["Charges from +3 to −1 were calculated, in a supercell of 72 atoms whose images lie 10.1 Å apart. There, at one mean-value k-point, away from Γ, VASP relaxed 14 defect structures with PBEsol, and then, with r²SCAN, the best at each charge that the defect held. A relaxation stops, often at its first step in the second functional, once it is predicted to gain under 4 meV more in the first or 8 meV in the second, and that gain is counted. One that runs out of steps may have up to 50 meV left. The size correction (after Kumagai and Oba) uses a static permittivity of 7.4 to 9.6 by axis.", "This Li has no valence electron left to give once the defect's charge is −1, so at +1 the further holes are on the host's atoms. Only the nearest neighbours are listed, so longer bonds may be left out. HSE06 often makes so wide a gap too narrow, by a few tenths of an eV or, in the widest, by over 2 eV, so levels may lie further from one edge or both than is given, and one just inside the true gap may be missed. The edges' error also passes into the formation energies of charged states, and of those with a shallow or localised carrier.", "The remaining notes are on the crystal's structure and ground state.", "The gap in r²SCAN is typically 20 to 30% too narrow, by our tests."], "caution": "Some of these results are doubtful; see the notes after them.", "values": {"host_band_gap_eV": 5.96, "stable_charges": [1, 0, -1], "transition_levels": [{"charges": "+1/0", "above_valence_band_eV": null, "below_conduction_band_eV": null}, {"charges": "0/-1", "above_valence_band_eV": 1.72, "below_conduction_band_eV": 4.24, "kind": "hole localised at the defect"}], "formation_energy_with_fermi_level_at_valence_band_top_eV": {"+1": 1.95, "0": 2.55, "-1": 4.27}, "formation_energy_with_fermi_level_in_mid_gap_eV": 1.29, "growth_for_these_energies": {"chemical_potentials_from_elements_at_0_K_eV": {"Li": -3.46, "Sr": -6.99}, "in_equilibrium_with": ["solid SrSeO₃ from the Materials Project", "solid Li₂SeO₃ (structure by analogy)", "solid SrSe₂O₅ from the Materials Project"]}, "unpaired_electrons": {"+1": 0, "0": 1, "-1": 0}, "capture_of_a_carrier": {"charge_before": 0, "captures": "electron", "zero_phonon_line_eV": 4.24, "relaxation_energy_eV": 1.5, "mean_phonon_energy_meV": 58, "huang_rhys_factor": 25.7, "classical_barrier_to_nonradiative_capture_eV": 1.25, "emission_peak_if_radiative_eV": 2.74, "emission_width_at_300_K_eV": 0.77}}, "structure": {"cell": {"a": 6.871, "b": 7.355, "c": 8.665, "beta": 127.03}, "sites": [["Sr", "4e", 0.1787, 0.1567, 0.2795], ["Se", "4e", 0.3085, 0.665, 0.1935], ["O", "4e", 0.1165, 0.6621, 0.6148], ["O", "4e", 0.1913, 0.5047, 0.2469], ["O", "4e", 0.3287, 0.6099, 0.0194], ["O", "4e", 0.4108, 0.2152, 0.1241]], "relaxed_in": "r²SCAN", "starting_structure": "a measured one from the Crystallography Open Database"}, "ground_state": {"method": "r²SCAN", "program": "our DFT code", "energy_above_hull_meV_per_atom": 0, "magnetic_order": "none"}, "notes_on_the_results": {"notes": ["Aligned by the mean electrostatic potential, HSE06's valence-band top lies 0.84 eV below r²SCAN's, and its conduction-band bottom 0.48 eV above r²SCAN's, whose gap is 4.65 eV with the supercell's settings. Unless it is said below, a deep level stays put while those edges move, so its depth changes by that edge's shift.", "The level (+1/0) isn't settled, since if the localised hole comes out too deep, it comes out too near the valence band. The crossing (+1/−1) doesn't depend on that, and lies 1.16 eV above the valence-band top. At the level (0/−1) the hole is localised on a single O (one with 1 Se and 1 Sr neighbours). Its energy is taken from the orbital that it empties, in the distorted cell with that orbital filled, since r²SCAN would spread it out, and moves with the valence-band top from r²SCAN to HSE06.", "At a charge of −1, it has 3 O at 1.96 to 2.07 Å, where Sr had 9 O at 2.57 to 2.99 Å (of which 6 O are now 2.91 to 3.71 Å away), and lies 0.9 Å off the site. At a charge of +1, it has 5 O at 1.96 to 2.63 Å, where Sr had 9 O at 2.57 to 2.99 Å (of which 4 O are now 3.02 to 3.89 Å away), and lies 1.1 Å off the site, and 2 O atoms have moved 1.1 to 1.3 Å off their sites, and two O have formed a bond of 1.44 Å. At a charge of 0 the defect has the localised hole. 75% of its orbital is on one O, with 19% in all on two more O nearby. The first O's bond to Se, of 1.63 Å, lengthens by 0.09 Å, and its bond to Sr, of 2.52 Å, lengthens by 0.16 Å. The O moves 0.32 Å relative to those neighbours. Farther out, one Li at 2.91 Å moves most, by 0.65 Å outwards.", "By these energies the crystal can't form from O₂ at 1000 K and 1 bar (−1.10 eV for O), so the growth that needs the least of that gas is taken, whether or not it is the best.", "At a charge of 0 the defect can capture an electron from the conduction-band bottom, which frees 4.24 eV. The atoms then move, by 4.7 amu^½ Å in mass-weighted distance, and give 1.50 eV to phonons, so the emission peaks at 2.74 eV. Of that relaxation, 0.39 eV is the correction for the cell's size, mostly for the ions' polarisation beyond it. The motion and its forces are only those within the cell. By the forces that set off that motion, the phonons' mean energy is 58 meV, and so the Huang–Rhys factor is 26. That makes the band 0.70 eV wide at half its height in the cold, and 0.77 eV at 300 K. The two states' parabolas cross 1.3 eV up, which is the classical barrier to capture without light. Any error in HSE06's gap passes into these energies. Stiff modes rule the phonons' mean energy, so the Huang–Rhys factor is a lower bound. The electron is taken from its band's edge, though by this method it first traps itself in this crystal, by 1.30 eV, which would lower the zero-phonon line by as much. In our tests in GaN, this method's emission peaks were 0.15 to 0.9 eV too low.", "By this method a hole also traps itself in the perfect crystal, by 1.01 eV, so no more than the rest of its depth binds it to the defect.", "These numbers aren't settled, and are only for information. Counted from the valence-band top, the runs put the level (+1/0) at 0.60 eV.", "With the Fermi level less than 1.69 eV below the conduction-band bottom its energy is below zero, so it would form until it had pushed the Fermi level back."]}, "run_times": {"this_property": ["Our DFT code, r²SCAN single point (24 atoms, 36 k-points): 11 s on 4 vCPUs (AMD EPYC).", "Our DFT code, HSE06 single point with band energies (24 atoms, 20 k-points, bands at 1 k-point): 1.7 min on 16 vCPUs (Intel Xeon).", "Our DFT code, r²SCAN single point with band energies (24 atoms, 60 k-points, bands at 4 k-points): 24 s on 4 vCPUs (Intel Xeon Platinum 8488C).", "Our DFT code, r²SCAN DFPT Γ-point phonons, permittivity and Born charges with their ground state (24 atoms, 36 k-points, further k-points of its own for the field's response): 53 s on 16 vCPUs (AMD EPYC).", "pydefect, finite-size charge corrections, 23 runs: 2 to 5 s each on 4 vCPUs, summing to 81 s.", "Its runs, timed or not, include those on the perfect crystal, and any on an element, but not those behind its hull of competing phases."]}}